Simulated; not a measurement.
{"title": "H₂(g) + CH₃* → H* + CH₄(g), at a surface Al atom on AlAs(110)", "sort": "exchange with a surface group", "process": "epitaxy on AlAs from the vapour, or its doping, pretreatment or contamination", "equation": "H₂(g) + CH₃* → H* + CH₄(g)", "surface": "AlAs(110): unreconstructed, and the face of cleavage rather than the usual one of growth. It is clean but for the reacting site. The site is two bonded surface atoms (Al and As), of which the first bears CH₃ and the second H. The step takes place at the first of those two atoms. In the equation, * marks a group on the surface.", "molecules": ["hydrogen"], "series": [{"series": "exchange with a surface group, as the crystal changes (reaction: H₂(g) + CH₃* → H* + CH₄(g); face: (110); cover of the other sites: none; other atom's group: H)", "what_changes": "the crystal", "here": "AlAs, at a surface Al atom"}, {"series": "exchange with a surface group, as the reaction changes (crystal: AlAs; face: (110); cover of the other sites: none; other atom's group: H; at a surface Al atom)", "what_changes": "the reaction", "here": "H₂(g) + CH₃* → H* + CH₄(g)"}], "method": {"slab": "The slab has 5 atomic layers, and was built at the bulk's r²SCAN+rVV10 lattice constants. Its lowest layer is held, as is the underside's ending of H. The top's reconstruction and cover were chosen, and weren't tested against others. For this record DFT relaxed all but the 24 held atoms of the slab's 77 (Al₃₀As₃₀CH₁₆), in a periodic cell of 12.02 by 11.33 Å at 90° (1.36 nm²) that is 27.5 Å high.", "dft": "Plane-wave PAW DFT in our DFT code, with a cutoff of 510 eV (around which the plane waves fade out), a 2×2 mesh of k-points shifted from Γ by 0.5 and 0.5 of a step, Gaussian smearing of 0.02 eV and a dipole correction. Each gas is one molecule in a box, at the same cutoff. Structures were converged on r²SCAN+rVV10's own forces, to 0.03 eV/Å unless a doubt says otherwise, by our optimiser, in which a learned potential only chooses the next point. Each energy is then a single point with a search for lower electronic states, magnetic ones included. The values in HSE06-D3(BJ), rev-vdW-DF2, RPBE and ωB97M-V are such single points on r²SCAN+rVV10's structures, and not those methods' own minima or saddles. RPBE has no dispersion term, so can put a state that dispersion binds, as it does a large adsorbed molecule, far too high.", "search": "Paths were searched with the potential PET-MAD (PET-MAD-S 1.6, learned from r²SCAN without spin), with D3(BJ) added. From 1 choice of reacting atoms it relaxed 112 poses with the bonds half made, tried to climb from 16 of them to saddles, and drove the bonds from 10 other starts, and found 26 paths, repeats included. 2 of the lowest paths were then tried in DFT. The record gives one that runs downhill from the gas if there is one, and otherwise the lowest, preferring those without side reactions. Each saddle has a negative curvature in DFT, and was followed down on both sides. A lower path, or another reaction altogether, may exist. Any barrier between the gas and the path's start wasn't searched for in DFT.", "zero_point_terms": "They are harmonic, from the vibrations of 11 atoms at and around the reacting bonds, with all the others held. Each is for r²SCAN+rVV10's own states, and needn't suit a method whose value is between others.", "warnings": "The optimiser's points go through the program's interface for dynamics, which can warn of a trajectory's energy whenever the search jumps to an unrelated structure. A real change of electronic state at a given structure shows against its single point, and is then listed as a doubt."}, "known_errors": ["This sort of step hasn't been checked against measurements. Where 17 of our saddles' energies from the gas were set against experiments, mostly for small molecules on silicon and metals, r²SCAN+rVV10 was off by 0.38 eV on average (70% of their mean size), and too low in 16. On the same structures the error was 0.30 eV (55%) in rev-vdW-DF2, 0.28 eV (51%) in RPBE.", "In 94 random steps of this kind, a second search with two to four times the tries found a path more than 0.1 eV lower, or one with no barrier, in 6, where barriers averaged 1.0 eV. Six slower ones hadn't ended, and neither search can find a mechanism that wasn't among its routes.", "On our structures, mostly of non-metals, VASP's single points repeated 133 of r²SCAN+rVV10's barriers to 0.008 eV on average (1% of their mean size), and 159 reaction energies to 0.012 eV (1%). A finer k-mesh moved such values by under 0.01 eV on average (under 1%), and by 0.17 eV at most.", "Energies are electronic ones, extrapolated to no smearing, with no zero-point, thermal or entropy terms and no spin–orbit coupling. They hold for this slab and coverage, and the slab's size wasn't varied for this case."], "reacting_bonds": {"site_and_mechanism": "the molecule's H atom bonds to the surface group's C atom, and the rest of the molecule stays on the surface", "bonds_to_form": ["H79–C74"], "bonds_to_break": ["H78–H79", "Al8–C74"], "pairs_that_the_search_drew_together": ["H78–Al8"]}, "outcome": "One saddle was found on the path.", "values": [{"quantity": "barrier", "definition": "The energy of the saddle less that of the path's start.", "eV": {"r²SCAN+rVV10": 1.12, "HSE06-D3(BJ)": 1.18, "rev-vdW-DF2": 1.13, "RPBE": 1.24, "ωB97M-V": 1.42}, "agreement": "The slab's 4 methods with dispersion span 0.30 eV, or 27% of r²SCAN+rVV10's value.", "zero_point_term_to_add_eV": {"r²SCAN+rVV10": 0.0}}, {"quantity": "saddle's energy from the gas", "definition": "The energy of the saddle less that of the reactants apart. It's negative where the saddle lies below the gas's level.", "eV": {"r²SCAN+rVV10": 1.0, "HSE06-D3(BJ)": 1.02, "rev-vdW-DF2": 1.06, "RPBE": 1.3, "ωB97M-V": 1.26}, "agreement": "The slab's 4 methods with dispersion agree on the sign, and span 0.26 eV, or 26% of r²SCAN+rVV10's value. RPBE, without dispersion, has the same sign as r²SCAN+rVV10.", "zero_point_term_to_add_eV": {"r²SCAN+rVV10": 0.08}}, {"quantity": "reverse barrier", "definition": "The energy of the saddle less that of the path's end.", "eV": {"r²SCAN+rVV10": 1.12, "HSE06-D3(BJ)": 1.17, "rev-vdW-DF2": 1.12, "RPBE": 1.23, "ωB97M-V": 1.4}, "agreement": "The slab's 4 methods with dispersion span 0.28 eV, or 25% of r²SCAN+rVV10's value.", "zero_point_term_to_add_eV": {"r²SCAN+rVV10": -0.12}}, {"quantity": "largest rise", "definition": "Each method's own largest rise from one state to a later one, between the reactants and the products, among the states that it calculated. In r²SCAN+rVV10 it's from the path's start to the saddle.", "eV": {"r²SCAN+rVV10": 1.12, "HSE06-D3(BJ)": 1.18, "rev-vdW-DF2": 1.13, "RPBE": 1.3, "ωB97M-V": 1.42}, "agreement": "The slab's 4 methods with dispersion span 0.30 eV, or 27% of r²SCAN+rVV10's value.", "zero_point_term_to_add_eV": {"r²SCAN+rVV10": 0.0}}, {"quantity": "adsorption energy", "definition": "The energy of the path's start less that of the reactants apart. It's negative where the gas binds, before it reacts. Only places near the reacting sites were searched.", "eV": {"r²SCAN+rVV10": -0.12, "HSE06-D3(BJ)": -0.17, "rev-vdW-DF2": -0.08, "RPBE": 0.07, "ωB97M-V": -0.16}, "agreement": "The slab's 4 methods with dispersion agree on the sign, and span 0.09 eV, or 75% of r²SCAN+rVV10's value. RPBE, without dispersion, has the opposite sign to r²SCAN+rVV10.", "zero_point_term_to_add_eV": {"r²SCAN+rVV10": 0.07}}, {"quantity": "reaction energy", "definition": "The energy of the products apart less that of the reactants apart. It's negative where the step releases energy. The surface after was relaxed from this path's end, and may not be in its lowest form.", "eV": {"r²SCAN+rVV10": 0.15, "HSE06-D3(BJ)": 0.16, "rev-vdW-DF2": 0.13, "RPBE": -0.08, "ωB97M-V": 0.17}, "agreement": "The slab's 4 methods with dispersion agree on the sign, and span 0.04 eV, or 27% of r²SCAN+rVV10's value. RPBE, without dispersion, has the opposite sign to r²SCAN+rVV10.", "zero_point_term_to_add_eV": {"r²SCAN+rVV10": 0.16}}, {"quantity": "reaction energy to the lowest product found", "definition": "The same equation's energy, to the lowest product of a separate search over sites and conformers, which a learned potential proposed and DFT relaxed. No path to that product was calculated. This case's series take this value. In it Al7 is bonded to H78, As6, As19 and As4; Al8 is bonded to As5, As20 and As4; H78 is bonded to Al7.", "eV": {"r²SCAN+rVV10": -0.17, "HSE06-D3(BJ)": -0.17, "rev-vdW-DF2": -0.16, "RPBE": -0.37, "ωB97M-V": -0.17}, "agreement": "The slab's 4 methods with dispersion agree on the sign, and span 0.01 eV, or 6% of r²SCAN+rVV10's value. RPBE, without dispersion, has the same sign as r²SCAN+rVV10."}, {"quantity": "reaction energy before anything leaves", "definition": "The energy of the path's end less that of the reactants apart.", "eV": {"r²SCAN+rVV10": -0.11, "HSE06-D3(BJ)": -0.15, "rev-vdW-DF2": -0.06, "RPBE": 0.08, "ωB97M-V": -0.15}, "agreement": "The slab's 4 methods with dispersion agree on the sign, and span 0.09 eV, or 82% of r²SCAN+rVV10's value. RPBE, without dispersion, has the opposite sign to r²SCAN+rVV10.", "zero_point_term_to_add_eV": {"r²SCAN+rVV10": 0.19}}, {"quantity": "desorption energy of what leaves", "definition": "The energy of the products apart less that of the path's end. It includes the surface's relaxation afterwards, and no barrier to it was searched for.", "eV": {"r²SCAN+rVV10": 0.26, "HSE06-D3(BJ)": 0.31, "rev-vdW-DF2": 0.19, "RPBE": -0.15, "ωB97M-V": 0.32}, "agreement": "The slab's 4 methods with dispersion agree on the sign, and span 0.13 eV, or 50% of r²SCAN+rVV10's value. RPBE, without dispersion, has the opposite sign to r²SCAN+rVV10.", "zero_point_term_to_add_eV": {"r²SCAN+rVV10": -0.03}}], "rate_constants": {"about": "log₁₀ of rates in s⁻¹ over one saddle at one site, by harmonic transition-state theory. Each takes its method's energies, and r²SCAN+rVV10's quantum vibrations of the atoms that the zero-point terms cover, with those under 50 cm⁻¹ raised to that. The spread is that of the methods with dispersion. It isn't the whole error, since tunnelling, other paths, anharmonic motion and the other atoms' entropy are left out. None is given where a barrier is too low for the theory, or from a molecule that the method binds by under 3kT. They haven't been checked against measurements, and aren't rates of growth or etching.", "tables": [{"of": "From the gas over the saddle. It's for a free site and an ideal gas at 1 Torr, and holds while adsorbed molecules mostly desorb again. None is given where they would mostly fill the site.", "rates": [{"celsius": 400, "log10_per_second": {"r²SCAN+rVV10": -4.4, "HSE06-D3(BJ)": -4.5, "rev-vdW-DF2": -4.8, "RPBE": -6.6, "ωB97M-V": -6.3}, "spread_in_decades": 1.9}, {"celsius": 550, "log10_per_second": {"r²SCAN+rVV10": -3.0, "HSE06-D3(BJ)": -3.1, "rev-vdW-DF2": -3.3, "RPBE": -4.8, "ωB97M-V": -4.5}, "spread_in_decades": 1.5}, {"celsius": 700, "log10_per_second": {"r²SCAN+rVV10": -2.0, "HSE06-D3(BJ)": -2.1, "rev-vdW-DF2": -2.3, "RPBE": -3.6, "ωB97M-V": -3.3}, "spread_in_decades": 1.3}]}, {"of": "Backwards from the path's end over the saddle. The molecule can desorb instead, so this doesn't rank gases by how readily they react.", "rates": [{"celsius": 400, "log10_per_second": {"r²SCAN+rVV10": 3.8, "HSE06-D3(BJ)": 3.4, "rev-vdW-DF2": null, "RPBE": null, "ωB97M-V": 1.6}}, {"celsius": 550, "log10_per_second": {"r²SCAN+rVV10": 5.1, "HSE06-D3(BJ)": 4.8, "rev-vdW-DF2": null, "RPBE": null, "ωB97M-V": 3.4}}, {"celsius": 700, "log10_per_second": {"r²SCAN+rVV10": null, "HSE06-D3(BJ)": 5.8, "rev-vdW-DF2": null, "RPBE": null, "ωB97M-V": 4.6}}]}]}, "states": {"about": "All of these are r²SCAN+rVV10's, unless a key names another method. An atom's number is its place in the cell, and a bonded neighbour is any atom within about 1.3 times the sum of the covalent radii, which at a saddle can be a mere contact. Energies count from the surface before the step, with any arriving gas far away. An imaginary wavenumber is from DFT's curvature along a direction that the optimiser's model gave, so its size is a lower limit. Stiff vibrations are the harmonic ones above 1300 cm⁻¹, of the atoms around the reacting bonds alone. A slab's gap and edges are those of the whole thin slab at its k-points, surface states and underside included, so they aren't the material's own. Those points omit Γ, so they can overstate even the slab's gap, and serve only to compare states. Where a molecule has no bound empty level, its LUMO is a state of its box. The dipole is the whole cell's, and is positive where its positive end is on top.", "in_order": [{"state": "the surface before the step", "is": "a minimum", "lengths_Å": {"Al8–C74": 1.95}, "stiff_vibrations_per_cm": [1436, 1441, 2199, 3006, 3083, 3094], "bonded_neighbours_Å": {"Al8": "C74 1.95, As5 2.46, As20 2.49, As4 2.56", "C74": "H75 1.09, H77 1.09, H76 1.09, Al8 1.95"}, "bader_charges_e": {"Al8": 2.19, "C74": -0.75}, "gap_eV": {"r²SCAN+rVV10": 1.9, "HSE06-D3(BJ)": 2.27}, "band_edges_from_the_vacuum_eV": {"r²SCAN+rVV10": {"highest_filled": -5.7, "lowest_empty": -3.79}, "HSE06-D3(BJ)": {"highest_filled": -5.91, "lowest_empty": -3.65}}, "dipole_e_Å": 0.1}, {"state": "the arriving gas", "is": "a molecule of H₂", "lengths_Å": {"H78–H79": 0.74}, "stiff_vibrations_per_cm": [4431], "bonded_neighbours_Å": {"H78": "H79 0.74", "H79": "H78 0.74"}, "bader_charges_e": {"H78": 0.0, "H79": 0.0}, "homo_lumo_gap_eV": {"r²SCAN+rVV10": 10.91, "HSE06-D3(BJ)": 11.48}}, {"state": "the path's start", "is": "a minimum", "energy_eV": -0.12, "lengths_Å": {"H79–C74": 3.68, "H78–H79": 0.75, "Al8–C74": 1.95, "H78–Al8": 4.35}, "stiff_vibrations_per_cm": [1437, 1443, 2195, 3004, 3083, 3091, 4230], "bonded_neighbours_Å": {"Al8": "C74 1.95, As5 2.45, As20 2.49, As4 2.56", "C74": "H75 1.09, H77 1.09, H76 1.09, Al8 1.95", "H78": "H79 0.75", "H79": "H78 0.75"}, "bader_charges_e": {"Al8": 2.19, "C74": -0.75, "H78": 0.0, "H79": -0.03, "sum over the atoms from the gas": -0.02}, "gap_eV": {"r²SCAN+rVV10": 1.93, "HSE06-D3(BJ)": 2.29}, "dipole_e_Å": 0.17}, {"state": "the saddle", "is": "a saddle", "energy_eV": 1.0, "lengths_Å": {"H79–C74": 1.47, "H78–H79": 1.0, "Al8–C74": 2.09, "H78–Al8": 3.03}, "angles_deg": {"H78–H79–C74": 162, "Al8–C74–H79": 77}, "imaginary_wavenumber_per_cm": 1016, "stiff_vibrations_per_cm": [1390, 1440, 1461, 1550, 2192, 2882, 3046, 3121], "bonded_neighbours_Å": {"Al8": "C74 2.09, As5 2.39, As20 2.47, As4 2.58", "C74": "H76 1.09, H77 1.09, H75 1.11, Al8 2.09", "H78": "H79 1.00, Al9 1.78", "H79": "H78 1.00"}, "bader_charges_e": {"Al8": 2.15, "C74": -0.69, "H78": -0.53, "H79": 0.27}, "gap_eV": {"r²SCAN+rVV10": 1.97, "HSE06-D3(BJ)": 2.33}, "dipole_e_Å": 0.32, "other_bonds_since_the_reactants": "Al9–H78 formed"}, {"state": "the path's end", "is": "a minimum", "energy_eV": -0.11, "lengths_Å": {"H79–C74": 1.09, "H78–H79": 2.7, "Al8–C74": 2.78, "H78–Al8": 4.24}, "bonded_neighbours_Å": {"Al8": "As5 2.35, As20 2.41, As4 2.48", "C74": "H79 1.09, H76 1.09, H77 1.09, H75 1.10", "H78": "Al9 1.59", "H79": "C74 1.09"}, "bader_charges_e": {"Al8": 2.03, "C74": -0.07, "H78": -0.74, "H79": 0.05}, "gap_eV": {"r²SCAN+rVV10": 1.98, "HSE06-D3(BJ)": 2.33}, "dipole_e_Å": 0.22, "other_bonds_since_the_reactants": "Al9–H78 formed"}, {"state": "the surface after the step", "is": "a minimum", "lengths_Å": {"H78–Al8": 4.34}, "stiff_vibrations_per_cm": [1856, 2217], "bonded_neighbours_Å": {"Al8": "As5 2.34, As20 2.40, As4 2.47", "H78": "Al9 1.59"}, "bader_charges_e": {"Al8": 1.97, "H78": -0.74}, "gap_eV": {"r²SCAN+rVV10": 1.95, "HSE06-D3(BJ)": 2.3}, "band_edges_from_the_vacuum_eV": {"r²SCAN+rVV10": {"highest_filled": -5.82, "lowest_empty": -3.88}, "HSE06-D3(BJ)": {"highest_filled": -6.03, "lowest_empty": -3.72}}, "dipole_e_Å": 0.03, "other_bonds_since_the_reactants": "Al9–H78 formed"}, {"state": "the leaving gas", "is": "a molecule of CH₄", "lengths_Å": {"H79–C74": 1.09}, "bonded_neighbours_Å": {"C74": "H76 1.09, H77 1.09, H79 1.09, H75 1.09", "H79": "C74 1.09"}, "bader_charges_e": {"C74": 0.02, "H79": -0.01}, "homo_lumo_gap_eV": {"r²SCAN+rVV10": 9.73, "HSE06-D3(BJ)": 10.18}}]}, "structures": {"about": "Positions in Å of the reacting groups and the atoms that hold them, with the vacuum along +z. The slab is periodic in its plane, so two bonded atoms may be printed a cell apart. The minima and saddles are r²SCAN+rVV10's.", "the path's start": "As4 2.04 4.28 15.17; As5 6.02 3.97 15.53; Al8 4.20 5.62 15.44; Al9 7.97 5.20 14.94; As20 4.01 6.97 13.36; C74 4.03 6.61 17.11; H75 3.16 7.27 17.12; H76 3.95 5.92 17.96; H77 4.91 7.25 17.29; H78 8.16 6.94 16.65; H79 7.71 6.43 16.96", "the saddle": "As4 2.07 4.36 15.22; As5 6.02 3.74 15.44; Al8 4.39 5.48 15.26; Al9 7.81 5.34 15.18; As20 4.05 6.99 13.34; C74 4.70 6.64 16.98; H75 3.61 6.79 16.81; H76 4.80 6.04 17.88; H77 5.01 7.67 17.17; H78 7.05 6.45 16.36; H79 6.06 6.47 16.44", "the path's end": "As4 2.00 4.29 15.15; As5 6.06 3.94 15.55; Al8 4.25 5.32 14.98; Al9 8.00 5.51 15.40; As20 4.03 7.03 13.29; C74 4.26 6.75 17.36; H75 3.72 6.99 16.44; H76 3.98 5.77 17.76; H77 3.96 7.52 18.06; H78 7.97 6.49 16.65; H79 5.34 6.81 17.21"}, "notes_on_the_results": {"doubts": ["In its lowest product the fragment is on a neighbouring Al atom, and the group's own site is bare, so the reaction energy includes any difference between those sites."]}, "run_times": ["relaxations with the learned potential PET-MAD and D3(BJ) (77 atoms): 23 s on 8 vCPUs (Intel Xeon).", "search for the step's paths with the learned potential PET-MAD and D3(BJ), 2 runs (79 atoms): 863 to 864 s each on 16 vCPUs (AMD EPYC).", "r²SCAN+rVV10 relaxation in our DFT code, with the learned potential PET-MAD choosing the steps, 6 runs (74 to 79 atoms): 47 to 134 s each on 16 vCPUs (AMD EPYC, Intel Xeon, Intel Xeon 6975P-C).", "r²SCAN+rVV10 single point in our DFT code, with a search for lower electronic states, 9 runs (74 to 79 atoms): 100 to 197 s each on 16 vCPUs (AMD EPYC, Intel Xeon).", "r²SCAN+rVV10 relaxation of a molecule in our DFT code, with the learned potential PET-MAD choosing the steps, 2 runs (2 to 5 atoms): 15 to 25 s each on 8 vCPUs (AMD EPYC, Intel Xeon).", "r²SCAN+rVV10 single point of a molecule in our DFT code, with a search for lower electronic states, 2 runs (2 to 5 atoms): 18 to 27 s each on 8 vCPUs (AMD EPYC, Intel Xeon).", "r²SCAN+rVV10 search for saddles and their ends in our DFT code, with the learned potential PET-MAD choosing the steps (79 atoms): 989 s on 16 vCPUs (AMD EPYC).", "rev-vdW-DF2 single point of a molecule in our DFT code, with a search for lower electronic states, 2 runs (2 to 5 atoms): 9 to 12 s each on 8 vCPUs (AMD EPYC, Intel Xeon).", "RPBE single point of a molecule in our DFT code, with a search for lower electronic states, 2 runs (2 to 5 atoms): 6 to 7 s each on 8 vCPUs (AMD EPYC, Intel Xeon).", "HSE06-D3(BJ) single point of a molecule in our DFT code, with a search for lower electronic states, 2 runs (2 to 5 atoms): 9 to 13 s each on 8 vCPUs (AMD EPYC, Intel Xeon).", "ωB97M-V single point of a molecule in our DFT code, with a search for lower electronic states, 2 runs (2 to 5 atoms): 22 to 96 s each on 8 vCPUs (AMD EPYC, Intel Xeon).", "rev-vdW-DF2 single point in our DFT code, with a search for lower electronic states, 2 runs (74 to 77 atoms): 131 to 152 s each on 16 vCPUs (Intel Xeon).", "RPBE single point in our DFT code, with a search for lower electronic states, 2 runs (74 to 77 atoms): 89 to 134 s each on 16 vCPUs (Intel Xeon).", "HSE06-D3(BJ) single point in our DFT code, with a search for lower electronic states (77 atoms): 496 s on 16 vCPUs (AMD EPYC).", "ωB97M-V single point in our DFT code, with a search for lower electronic states (77 atoms): 2,177 s on 16 vCPUs (AMD EPYC).", "rev-vdW-DF2 single points on 4 structures in our DFT code, with a search for lower electronic states (79 atoms): 252 s on 16 vCPUs (AMD EPYC).", "RPBE single points on 4 structures in our DFT code, with a search for lower electronic states (79 atoms): 324 s on 16 vCPUs (Intel Xeon).", "HSE06-D3(BJ) single points on 4 structures in our DFT code, with a search for lower electronic states (79 atoms): 2,060 s on 16 vCPUs (Intel Xeon).", "ωB97M-V single points on 4 structures in our DFT code, with a search for lower electronic states (79 atoms): 22,291 s on 16 vCPUs (Intel Xeon).", "r²SCAN+rVV10 force constants by finite differences in our DFT code, 5 runs (74 to 79 atoms): 350 to 1,270 s each on 16 vCPUs (AMD EPYC, Intel Xeon).", "r²SCAN+rVV10 force constants by finite differences in our DFT code, 2 runs (2 to 5 atoms): 22 to 171 s each on 8 vCPUs (AMD EPYC, Intel Xeon).", "search for the lowest product with the learned potential PET-MAD and D3(BJ), 2 runs (79 atoms): 93 to 158 s each on 16 vCPUs (AMD EPYC).", "HSE06-D3(BJ) single point in our DFT code, with a search for lower electronic states (74 atoms): 20 s on one H100.", "ωB97M-V single point in our DFT code, with a search for lower electronic states (74 atoms): 52 s on one H100."]}